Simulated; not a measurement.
{"formula": "PtGeTe", "space_group": "P2_13", "property": "band gap under pressure", "method": {"name": "r²SCAN, from cells of slightly less and more volume with the shape and atoms relaxed, at 0 K", "program": "dft", "known_error": "In our tests of r²SCAN on nine mostly stiff crystals without moments, the gap's dE/d ln V was on average 1.0 eV from the measured one and its dE/dP 7 meV per GPa, though a soft crystal's error per GPa can be many times that."}, "notes": ["The slopes leave out spin–orbit coupling, which can change them."], "caution": "The crystal's structure or ground state is in some doubt; see the notes after the results.", "values": {"gap_slope_with_pressure_meV_per_GPa": 14.9, "gap_slope_with_log_volume_eV": -1.8, "least_direct_gap_slope_with_log_volume_eV": -1.8, "hydrostatic_bulk_modulus_GPa": 121}, "structure": {"cell": {"a": 6.296}, "sites": [["Pt", "4a", 0.0145, 0.0145, 0.0145], ["Ge", "4a", 0.6214, 0.6214, 0.6214], ["Te", "4a", 0.3768, 0.3768, 0.3768]], "relaxed_in": "r²SCAN", "starting_structure": "a calculated one from the Materials Project"}, "ground_state": {"method": "r²SCAN", "program": "dft", "energy_above_hull_meV_per_atom": 29, "band_gap_eV": 0.37, "band_gap_with_spin_orbit_eV": 0.38, "magnetic_order": "none"}, "notes_on_the_results": {"notes": ["With 1% less and more volume (steps of 0.01 in ln V), and the shape and atoms relaxed, the pressure changes by +1.24 and −1.18 GPa, which is a bulk modulus of 121 GPa.", "The r²SCAN gap changes by +18 meV when squeezed and by −18 meV when stretched, so dE/d ln V is −1.80 eV and dE/dP is 14.9 meV per GPa.", "The least direct gap changes by +18 meV when squeezed and by −18 meV when stretched, so its dE/d ln V is −1.80 eV and its dE/dP is 14.8 meV per GPa.", "The remaining notes are on the crystal's structure and ground state.", "The crystal lies 29 meV per atom above another structure of this formula, one built by analogy with a form of PtSiTe, in space group Pbca.", "Without spin–orbit coupling, a narrow gap in r²SCAN of a compound of Sb, Te, Hg or Tl can be too wide as well as too narrow."]}, "run_times": {"this_property": ["r²SCAN relaxation in a fixed cell, 3 runs (12 atoms, 250 k-points): from 7 s (1 step) to 12 s (3 steps) on 16 vCPUs, summing to 30 s.", "r²SCAN single point with band energies, 3 runs (12 atoms, 5×5×5 k-mesh, bands at 34 k-points): 29 to 30 s each on 4 vCPUs (Intel Xeon), summing to 89 s.", "Together these used 14 vCPU-minutes."]}}